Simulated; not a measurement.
{"formula": "CaNiZn", "space_group": "P6_3/mmc", "property": "relaxed structure and formation energy", "method": {"name": "r²SCAN", "program": "dft", "known_error": "On alloys and other crystals with few anions or none in our tests, it missed measured formation enthalpies by 0.05 eV per atom and volumes by 1.5% on average. Its competing phases and elements may have used any of our builds. Put on one zero, their energies agreed within 0.13 meV per atom in nine of ten, but about one magnetic run in fifty ended in another state."}, "notes": ["The hull is built from a list of measured and predicted phases of these elements, in the same method. Most of those were relaxed by a learned potential and then loosely by DFT, which in a few left the potential's cell as it was.", "In our tests the cohesive energies of 22 transition metals missed by 0.4 eV per atom on average, and a compound carries its elements' errors in proportion.", "The states at the Fermi level are averaged over about 0.1 eV.", "The formation energy is relative to fcc Ca, ferromagnetic fcc Ni and hcp Zn."], "values": {"formation_energy_eV_per_atom": -0.172, "energy_above_hull_meV_per_atom": 72, "cohesive_energy_eV_per_atom": 2.91, "band_gap_eV": 0.0, "states_at_fermi_level_per_eV_per_atom": 0.49, "unenhanced_sommerfeld_coefficient_mJ_per_K2_per_mol_of_atoms": 1.17, "density_g_per_cm3": 4.65, "volume_Å3_per_atom": 19.54, "magnetic_order": "none", "dimensions_of_bonding": 3, "is_polar": false, "nearest_neighbours_Å": {"Ni–Zn": 2.38, "Ca–Ni": 3.1}, "neighbours": {"Ca": "6 Ni at 3.10 Å and 6 Zn at 3.10 Å", "Ni": "3 Zn at 2.38 Å and 6 Ca at 3.10 Å", "Zn": "3 Ni at 2.38 Å and 6 Ca at 3.10 Å"}, "shortest_distances_of_other_pairs_Å": {"Ca–Ca": 3.99}, "lowest_mixture_of_other_formulas": [{"formula": "Ca2Ni2Zn3", "space_group": "C2/m", "share_of_atoms": 0.583, "formation_energy_eV_per_atom": -0.274, "structure_is_from": "OQMD"}, {"formula": "Ca2Ni2Zn", "space_group": "Immm", "share_of_atoms": 0.417, "formation_energy_eV_per_atom": -0.2, "structure_is_from": "OQMD"}], "energy_above_that_mixture_meV_per_atom": 72}, "structure": {"cell": {"a": 4.12, "c": 7.972}, "sites": [["Ca", "2a", 0, 0, 0], ["Ni", "2c", "1/3", "2/3", 0.25], ["Zn", "2d", "1/3", "2/3", 0.75]], "relaxed_in": "r²SCAN", "before_relaxation": {"source": "a guess, made by putting other elements into a known structure and scaling its cell", "space_group": "P6_3/mmc", "cell": {"a": 4.087, "c": 8.341}, "sites": [["Ca", "2a", 0, 0, 0], ["Ni", "2c", "1/3", "2/3", 0.25], ["Zn", "2d", "1/3", "2/3", 0.75]]}}, "notes_on_the_results": {"notes": ["DFT reaches this structure both by itself and after a learned potential has taken the relaxation's first steps. No distortion of lower symmetry was looked for, except any that an order of spins or orbitals brings, so the crystal may be unstable against one.", "Another structure of this formula, one built by analogy with a form of CaPdZn, in space group Pnma, lies 35 meV per atom below the crystal. That structure has a formation energy of −0.207 eV per atom and 18.1 Å³ per atom, and is listed with 12 atoms in its primitive cell. On its own mesh of k-points, that structure's gap is zero in r²SCAN.", "No lower state came from starting with parallel or opposed spins."]}, "run_times": {"relaxation_and_ground_state": ["The learned potential PET-OMat, first guess at the structure, which DFT may not use (6 atoms): 8 s on 4 vCPUs (AMD EPYC).", "r²SCAN single point, 10 runs (6 atoms): from 7 s (405 k-points, light settings) to 20 s (405 k-points, spin-polarised, light settings) on 4 vCPUs (Intel Xeon), summing to 1.9 min.", "r²SCAN single point, 3 runs (12 atoms, spin-polarised, light settings): from 14 s (250 k-points) to 17 s (243 k-points) on 16 vCPUs (Intel Xeon), summing to 46 s.", "r²SCAN relaxation, 2 runs (6 atoms): 7 s (196 k-points, 4 steps) and 11 s (405 k-points, 5 steps) on 4 vCPUs.", "r²SCAN relaxation (6 atoms, 1,008 k-points, 5 steps): 11 s on 16 vCPUs (Intel Xeon).", "r²SCAN single point with band energies (6 atoms, 500 k-points, bands at 168 k-points): 13 s on 4 vCPUs (Intel Xeon).", "Together these used 25 vCPU-minutes."]}}